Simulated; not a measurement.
{"formula": "Sr3Ni6As2P4", "space_group": "Immm", "property": "plasma frequency and Fermi velocity", "method": {"name": "r²SCAN", "program": "The DFT code and BoltzTraP2 26.3.1", "known_error": "In our tests on 28 metals, its plasma frequencies missed the measured ones by 13% in the median and were mostly too high, most of all in the magnets Fe and FeSn, at 1.7 and 2.6 times the measured."}, "notes": ["BoltzTraP2 interpolated the bands from 901 irreducible k-points. The sums over the Fermi surface are at 300 K, without spin–orbit coupling. The plasma frequency is Drude's, unscreened. All electrons are taken to have one mean free path λ, which isn't calculated. Correlations that make electrons heavier are left out."], "values": {"plasma_frequency_eV": 4.0, "rms_fermi_velocity_1e5_m_per_s": 4.2, "resistivity_times_mean_free_path_1e-16_ohm_m2": 13.8, "lowest_plasma_frequency_eV": 2.9, "highest_plasma_frequency_eV": 4.93, "resistivity_times_mean_free_path_along_best_axis_1e-16_ohm_m2": 9.18, "resistivity_times_mean_free_path_along_worst_axis_1e-16_ohm_m2": 25.8}, "structure": {"cell": {"a": 3.939, "b": 11.121, "c": 11.849}, "sites": [["Sr", "2a", 0, 0, 0], ["Sr", "4i", 0, 0, 0.326], ["Ni", "4h", 0, 0.2544, 0.5], ["Ni", "8l", 0, 0.2474, 0.1739], ["As", "4g", 0, 0.3574, 0], ["P", "8l", 0, 0.3469, 0.3359]], "relaxed_in": "r²SCAN", "starting_structure": "a calculated one, made by putting other elements into a structure from the Materials Project or the Crystallography Open Database and relaxing it with the learned potential PET-OMat"}, "ground_state": {"method": "r²SCAN", "program": "dft", "energy_above_hull_meV_per_atom": 50, "magnetic_order": "none"}, "notes_on_the_results": {"notes": ["The plasma frequency is 4.93 eV along a, 3.91 along c and 2.90 along b, with a root mean square of 4.00. On their own k-mesh, these sums have 0.60 states per eV and atom at the Fermi level.", "The resistivity times λ is 9.18 × 10⁻¹⁶ Ω m² along a, 14.4 along c and 25.8 along b, with a harmonic mean of 13.8."]}, "run_times": {"this_property": ["r²SCAN single point with band energies, 7 runs (15 atoms, 160 k-points): from 11 s (bands at 60 k-points) to 53 s (bands at 901 k-points) on 16 vCPUs, summing to 3.5 min.", "BoltzTraP2, band interpolation and Boltzmann transport, 4 runs (15 atoms, 11 bands): from 3 s (60 irreducible k-points) to 7 s (901 irreducible k-points) on 4 vCPUs (AMD EPYC), summing to 18 s.", "Together these used 57 vCPU-minutes."]}}